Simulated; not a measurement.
{"formula": "Co3TeO8", "space_group": "R-3m", "property": "magnetic ordering temperature, exchange couplings and magnons", "method": {"name": "r²SCAN linear response, with a classical Monte Carlo", "program": "The DFT code and UppASD 6.0.2", "known_error": "Our tests had too few crystals with such spins to give its error, but a weak ferromagnet's temperature can be over ten times too high."}, "notes": ["These values belong to the calculated collinear order, which may well not be the real one, and another order would have others.", "The spins are turned slightly, with all the electrons free to relax, and the energy is mapped on E = −Σ J e·e over pairs of unit vectors, so a positive J favours parallel spins.", "The response is on a k-mesh of 216 points, with 132 empty bands and a smearing of 0.05 eV.", "The response leaves out the U with which the crystal was relaxed.", "The Curie–Weiss temperature is much rougher than an ordering temperature, and can have the wrong sign where couplings compete.", "An element's sites are numbered as they come in the structure.", "The values leave out spin–orbit coupling.", "The remaining notes are on the crystal's structure and ground state.", "r²SCAN+U+rVV10 can choose the wrong magnetic order, or give one to a crystal that really has none."], "caution": "Some of these results are doubtful; see the notes after them.", "structure": {"cell": {"a": 5.757, "c": 13.259}, "sites": [["Co", "9d", 0.5, 0, 0.5], ["Te", "3b", 0, 0, 0.5], ["O", "6c", 0, 0, 0.231], ["O", "18h", 0.1651, 0.8349, 0.0928]], "relaxed_in": "r²SCAN+U+rVV10 (U = 2.3 eV on Co)", "starting_structure": "a calculated one from the Materials Project"}, "values": {"curie_temperature_K": null}, "ground_state": {"method": "r²SCAN+U+rVV10", "program": "dft", "energy_above_hull_meV_per_atom": 144, "magnetic_order": "ferromagnetic"}, "notes_on_the_results": {"notes": ["None of the figures below is given as a value, since its spins lie on molecules or small clusters, whose atoms turn together, and the model takes each atom for a spin of its own.", "An oxide or a halide without a gap is often a false metal, whose couplings can be far from the real crystal's.", "In this calculation it is a metal. Its spins are Co 0.23 and O1 0.15 μB, with what they induce around them.", "The chief couplings in meV, each with the first atom's number of such neighbours: Co–O1 +5.04 (2 at 1.87 Å), +0.83 (4 at 4.48 Å); Co–Co +3.46 (4 at 2.88 Å), −0.04 (4 at 4.72 Å), +0.53 (4 at 5.76 Å), +0.08 (2 at 5.76 Å); O1–O1 +0.27 (3 at 3.74 Å), +0.27 (6 at 5.76 Å).", "All of one atom's couplings add up to: Co +31.2, O1 +24.7 meV. The model fades them out between 7 and 14 Å, and each sum is of the faded ones, though the chief couplings are given whole.", "Cooled in UppASD, the model ends in another collinear order, 0.28 meV per spin below this order. That gain is 1.9% of the cooled state's energy. In that state the Co–Co pairs at 4.72 Å that are parallel in this order have a mean cosine of −1.00, and the Co–Co pairs at 5.53 Å that are parallel in this order have a mean cosine of −1.00.", "In a classical Monte Carlo (UppASD) the cooled state orders at 73 K, against 114 K in mean field. That state isn't the collinear order that was calculated. In one direction its order has next to no stiffness, since its layers or chains are hardly coupled or since couplings cancel, and a lone layer or chain of such spins never quite orders. So the Monte Carlo's figure is only an estimate: the temperature at which the order spreads across the finite sample that was simulated, or across one of its layers. Whether and where the real crystal orders would depend on its anisotropy and on quantum fluctuations, which are left out. The Curie–Weiss temperature is +110 K.", "The remaining notes are on the crystal's structure and ground state.", "Another structure of this formula, one from the Materials Project in space group P6_3mc, lies 48 meV per atom below the crystal.", "The crystal comes out as a metal with its U, which suits insulators: a U favours moments, and an order of charges or orbitals that would open a gap can be missed."]}, "run_times": {"this_property": ["r²SCAN single point (12 atoms, 5×5×5 k-mesh, spin-polarised, light settings): 12 s on 4 vCPUs (AMD EPYC).", "r²SCAN single point with exchange couplings (12 atoms, 6×6×6 k-mesh, spin-polarised): 5.5 min on 16 vCPUs (AMD EPYC).", "UppASD, classical Heisenberg Monte Carlo temperature scan with the model's ground state (5 spins and 1,096 couplings per cell, supercells of some thousands of spins): 88 s on 16 vCPUs (AMD EPYC).", "Together these used 1.9 vCPU-hours."]}}